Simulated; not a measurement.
{"formula": "CaLa3Zn2", "space_group": "P4/mmm", "property": "electric field gradients and quadrupole couplings", "method": {"name": "r²SCAN", "program": "dft", "known_error": "These runs use the DFT code's usual PAW data, as the ground state did."}, "notes": ["The gradients are for atoms at rest. Vzz is the tensor's principal value of largest size. A coupling is the size of eQVzz/h, for the isotope's tabulated quadrupole moment Q (Stone, IAEA, INDC(NDS)-0833, 2021). A site's number counts its element's sites in the structure's order."], "caution": "Some of these results are doubtful; see the notes after them.", "values": {"sites": {"Ca": {"Vzz_1e21_V_per_m2": 0.67, "asymmetry": 0.0, "isotope": "43Ca", "quadrupole_coupling_size_MHz": 0.659, "highest_NQR_line_MHz": 0.141}, "La1": {"Vzz_1e21_V_per_m2": 10.5, "asymmetry": 0.0, "Vzz_axis": "along c (towards a neighbouring La)", "isotope": "139La", "quadrupole_coupling_size_MHz": 52.3, "highest_NQR_line_MHz": 11.2}, "La2": {"Vzz_1e21_V_per_m2": 2.38, "asymmetry": 0.0, "Vzz_axis": "along c (towards a neighbouring La)", "isotope": "139La", "quadrupole_coupling_size_MHz": 11.9, "highest_NQR_line_MHz": 2.54}, "Zn": {"Vzz_1e21_V_per_m2": 0.41, "asymmetry": 0.0, "isotope": "67Zn", "quadrupole_coupling_size_MHz": 1.2, "highest_NQR_line_MHz": 0.361}}}, "structure": {"cell": {"a": 3.829, "c": 12.829}, "sites": [["Ca", "1a", 0, 0, 0], ["La", "1d", 0.5, 0.5, 0.5], ["La", "2h", 0.5, 0.5, 0.2265], ["Zn", "2g", 0, 0, 0.3577]], "relaxed_in": "r²SCAN", "starting_structure": "a calculated one from the Alexandria database"}, "ground_state": {"method": "r²SCAN", "program": "dft", "energy_above_hull_meV_per_atom": 21, "magnetic_order": "ferrimagnetic", "kind_of_order_is_decided_in_this_method": false}, "notes_on_the_results": {"notes": ["At Ca and Zn, a coarser mesh of k-points may change the gradient by up to a quarter, or by 0.04 × 10²¹ V/m² where it is small.", "The gradients are those of the magnetic state, whose order, uneven filling of the orbitals or slight distortion can give a site a gradient or an asymmetry that the structure's symmetry forbids. Where it makes a site's atoms differ, the largest is given. Vzz runs from +2.23 to +2.38 at La2 and from +0.39 to +0.41 at Zn. An NQR line leaves out the hyperfine field of that order, which would split it.", "The remaining notes are on the crystal's structure and ground state.", "The magnetic order is undecided, since a rougher run with opposed spins, which are slight within the atomic spheres, ended near or below parallel spins and wasn't followed up. DFT often gives a metal weak moments that the real one lacks, so this one's may not be real."]}, "run_times": {"this_property": ["r²SCAN single point with electric field gradients (6 atoms, 2,250 k-points, spin-polarised): 4.3 min on 16 vCPUs (Intel Xeon).", "r²SCAN single point with electric field gradients on a coarser k-mesh as a check (6 atoms, 972 k-points, spin-polarised): 6.9 min on 4 vCPUs (Intel Xeon).", "Together these used 97 vCPU-minutes."]}}